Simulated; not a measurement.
{"formula": "Sc3Zr2Fe2", "space_group": "C2/m", "property": "electric field gradients and quadrupole couplings", "method": {"name": "r²SCAN", "program": "dft", "known_error": "In our tests on 74 crystals, none a known magnet or with a U, 83 quadrupole couplings lay typically 10% from the measured ones, but small ones can be far off, and in four salts with nearly degenerate d orbitals Fe's Mössbauer splittings were mostly 1.6 to 3 times too large."}, "notes": ["The gradients are for atoms at rest. Vzz is the tensor's principal value of largest size. A coupling is the size of eQVzz/h, for the isotope's tabulated quadrupole moment Q (Stone, IAEA, INDC(NDS)-0833, 2021). A site's number counts its element's sites in the structure's order.", "The gradients are those of the magnetic state, whose order, uneven filling of the orbitals or slight distortion can give a site a gradient or an asymmetry that the structure's symmetry forbids. Where it makes a site's atoms differ, the largest is given. An NQR line leaves out the hyperfine field of that order, which would split it.", "The remaining notes are on the crystal's structure and ground state.", "r²SCAN puts the magnetic metals Cr, Fe and Co too low in energy beside many of their compounds, so one that has been made can seem unstable, most of all where that element is among its competing phases.", "r²SCAN can give a metal moments that are too large, or that the real one lacks, and can choose the wrong order."], "caution": "Some of these results are doubtful; see the notes after them.", "structure": {"cell": {"a": 11.319, "b": 3.461, "c": 7.83, "beta": 113.77}, "sites": [["Sc", "2a", 0, 0, 0], ["Sc", "4i", 0.1195, 0, 0.4374], ["Zr", "4i", 0.3421, 0, 0.1845], ["Fe", "4i", 0.3205, 0, 0.7928]], "relaxed_in": "r²SCAN", "starting_structure": "a calculated one from the Alexandria database"}, "values": {"sites": {"Sc1": {"Vzz_1e21_V_per_m2": 2.88, "asymmetry": 0.11, "Vzz_axis": "at 76° to its shortest bond (to Fe)", "isotope": "45Sc", "quadrupole_coupling_size_MHz": 15.3, "highest_NQR_line_MHz": 3.28}, "Sc2": {"Vzz_1e21_V_per_m2": -0.59, "asymmetry": 0.25, "Vzz_axis": "towards a neighbouring Fe", "isotope": "45Sc", "quadrupole_coupling_size_MHz": 3.13, "highest_NQR_line_MHz": 0.667}, "Zr": {"Vzz_1e21_V_per_m2": -4.07, "asymmetry": 0.05, "isotope": "91Zr", "quadrupole_coupling_size_MHz": 17.3, "highest_NQR_line_MHz": 5.19}, "Fe": {"Vzz_1e21_V_per_m2": -2.13, "asymmetry": 0.25}}}, "ground_state": {"method": "r²SCAN", "program": "dft", "energy_above_hull_meV_per_atom": 148, "magnetic_order": "antiferromagnetic"}, "notes_on_the_results": {"notes": ["At Zr and Fe, a coarser mesh of k-points may change the gradient by up to a quarter, or by 0.04 × 10²¹ V/m² where it is small."]}, "run_times": {"this_property": ["r²SCAN single point with electric field gradients, 2 runs (7 atoms, spin-polarised): 2.2 min (1,458 k-points) and 3.9 min (2,904 k-points) on 16 vCPUs (AMD EPYC)."]}}